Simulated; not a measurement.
{"formula": "Ca2VO3", "space_group": "P-3m1", "property": "altermagnetism and spin splitting", "method": {"name": "r²SCAN+U (U = 1 eV on V)", "program": "dft", "known_error": "Its classing of a given order agreed with a second analysis for all 137 antiferromagnets in our tests, so it is as sure as the calculated order and structure."}, "notes": ["These values belong to the calculated collinear order, which may well not be the real one, and another order would have others.", "The remaining notes are on the crystal's structure and ground state.", "In our tests on oxides, the gap in r²SCAN with a U missed measured ones by 0.5 eV on average, and was about as often too wide as too narrow.", "r²SCAN+U can choose the wrong magnetic order, or give one to a crystal that really has none."], "caution": "The crystal's structure or ground state is in some doubt; see the notes after the results.", "structure": {"cell": {"a": 3.285, "c": 7.888}, "sites": [["Ca", "2d", "1/3", "2/3", 0.3215], ["V", "1a", 0, 0, 0], ["O", "1b", 0, 0, 0.5], ["O", "2d", "1/3", "2/3", 0.8547]], "relaxed_in": "r²SCAN+U (U = 1 eV on V)", "starting_structure": "a calculated one from the Open Quantum Materials Database"}, "values": {"is_altermagnet": false, "largest_spin_moment_within_a_sphere_μB": 2.22}, "ground_state": {"method": "r²SCAN+U", "program": "dft", "energy_above_hull_meV_per_atom": 27, "magnetic_order": "antiferromagnetic"}, "notes_on_the_results": {"notes": ["In the calculated order, spins are opposed in 2/3 of the V–V pairs at 3.29 Å. The real crystal's pattern can be another.", "It isn't an altermagnet, since a translation takes one spin's atoms to the other's, which makes the two spins' bands the same at every k-point. None of the orders that were searched is one.", "The remaining notes are on the crystal's structure and ground state.", "The lowest calculated mixture of competing phases rests on the fitted energy of V, with which that metal's compounds are usually off by 0.1 eV for each of its atoms, and seldom by over 0.3. Alloys and other metal-rich compounds of V are left out in r²SCAN+U, and one of them might lower the mixture.", "A non-collinear magnetic order, of which none was calculated, is likely to be lower.", "In its magnetic order, a distortion shifts atoms by up to 0.03 Å, which is averaged out in the structure that is given."]}}